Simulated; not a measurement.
{"material": "amorphous Hf₀.₉Ca₀.₁O₁.₉ on Si", "family": "amorphous insulators on silicon, germanium and other cubic channels", "design": {"channel": "Si", "host": "Hf", "guest": "Ca", "share": 0.1, "nitrogen": 0}, "what": "band alignment of amorphous Hf₀.₉Ca₀.₁O₁.₉ and Si(001), as the mean of 10 stacks", "method": "A stack is periodic, with two abrupt interfaces on Si(001), and has no native oxide, interlayer, hydrogen or fixed charge. The insulator has just enough extra anions to take the electrons of the faces' cut bonds. The insulator was melted and quenched between the faces by the learned potential PET-MAD, with every mass set to 25 u, under restraints that keep the channel whole, its back bonds free of anions, the anions apart and the film unpolarised. Then r²SCAN relaxed it for up to about eight steps at one k-point, with the channel's inner planes held, and lined up the two sides by the potentials at their atoms. The insulator's edges are medians over 6 cells of the glass alone, which PET-MAD quenched and r²SCAN relaxed. They are from PBE0 with 1/ε∞ of exact exchange, in one snapshot of PET-MAD's zero-point and 300 K vibrations. The channel's edges are HSE06's at r²SCAN's lattice, with the valence edge raised as spin–orbit coupling raises r²SCAN's. The code is our DFT code, but for the channel's lattice and spin–orbit shift and the glass's ε∞, which are VASP's. The optical permittivity is from r²SCAN in VASP.", "check_against_measurements": {"summary": "This method failed its check, against internal photoemission from one group on 12 channels and photoemission from seven groups on silicon. Between channels, a change in the insulator's conduction edge over the channel's valence edge was 0.68 eV off (root mean square), where 0.5 was allowed and predicting no change gives 0.70. A change of insulator was 0.69 eV off for electrons, against 0.64, and 0.87 for holes, against 0.92. Without silica, both were about twice as far off as predicting no change. Against internal photoemission, the conduction edges of insulators other than silica lay 0.5 eV too low on silicon, on average, and 0.5 eV too high on germanium. Barriers for holes were 0.7 eV too high on average, and Al₂O₃'s and HfO₂'s on silicon 0.9 to 2.3 eV too high. Nine of the alloy channels weren't compared, SiGe among them. The channel's gap, which the barrier for electrons subtracts, is unchecked, as are the density, the permittivity and the bonds.", "properties": {}}, "caveats": ["The potential feels no long-range field, and it sets where the ions near the interface end up, and so the interface's dipole. Melting eight pairs again in r²SCAN moved their mean barriers by up to 0.7 eV, and the standard errors leave that out.", "A stack has a gap if r²SCAN gives it over 0.3 eV at its one k-point. The others are averaged in, and the mean is unsound if they are the majority.", "By our own rule, a cell is partly crystallised if its cations' strongest Bragg peak is over half a perfect crystal's. Glassy ones have 0.15 to 0.4 of it, and some lie between.", "The hybrid's gaps of these glasses can miss those of real films by about 2 eV either way. Silica's is 9.9 eV against a measured 8.9 (Afanas'ev and Stesmans, 2000)."], "against_photoemission": "This very pair wasn't compared. In the check's HfO₂ on Si, the insulator's conduction edge over the channel's valence edge is 0.65 eV below the median of 3 series of measurements (whose values span 0.1 eV), and the barrier for holes is 1.12 eV above the median of 6 series of measurements (whose values span 0.6 eV). In the check's Hf₀.₉Si₀.₁O₂ on Si, the insulator's conduction edge over the channel's valence edge is 0.25 eV below one group's measured value, and the barrier for holes is 0.63 eV above one group's measured value. This design may miss by another amount.", "percent_of_stacks_with_a_gap": 100.0, "channel_gap_ev": 1.117, "values": {"electron_barrier_ev": 1.616, "hole_barrier_ev": 3.502, "insulator_gap_ev": 6.235, "density_g_cm3": 8.513, "optical_permittivity": 4.005}, "standard_errors_of_sampling": {"electron_barrier_ev": 0.12, "hole_barrier_ev": 0.123, "insulator_gap_ev": 0.076, "density_g_cm3": 0.053, "optical_permittivity": 0.031}, "standard_deviation_between_stacks_ev": 0.355, "with_the_glass_edges_from": {"r2scan": {"electron_barrier_ev": 0.99, "hole_barrier_ev": 2.562}, "hse06": {"electron_barrier_ev": 1.395, "hole_barrier_ev": 3.255}, "dielectric_dependent_pbe0_at_rest": {"electron_barrier_ev": 1.769, "hole_barrier_ev": 3.648}}, "partly_crystallised_but_counted_with_the_rest": {"stacks": "0 of 10", "cells_of_the_glass": "0 of 6"}, "definitions": "The barrier for holes is the channel's valence edge less the insulator's, and that for electrons is the insulator's conduction edge less the channel's. By our own rule, the glass's valence edge passes over one filled level for every 20 anions, which in oxides usually puts it 0.2 to 0.7 eV under the highest, and with nitrogen can put it further. Its conduction edge passes over up to as many empty levels that are spread over fewer than ten atoms.", "run_times": ["r²SCAN and HSE06 on the channel's crystal in our DFT code (8 atoms): 26 s on 16 vCPUs (Intel Xeon).", "melt, quench and vibrations of the glass with PET-MAD, 6 runs (99 atoms): 1,165 to 2,119 s each on 4 vCPUs (AMD EPYC, Intel Xeon).", "r²SCAN relaxation of the glass in our DFT code, 6 runs (99 atoms): 106 to 568 s each on 16 vCPUs (AMD EPYC, Intel Xeon).", "levels of the glass in our DFT code, once with HSE06 and twice with dielectric-dependent PBE0, 6 runs (99 atoms): 459 to 1,024 s each on 16 vCPUs (AMD EPYC, Intel Xeon).", "melt and quench of the insulator on the channel with PET-MAD, 10 runs (217 atoms): 577 to 1,484 s each on 16 vCPUs (AMD EPYC, Intel Xeon).", "r²SCAN relaxation of the stack in our DFT code, 10 runs (217 atoms): 171 to 624 s each on 16 vCPUs (AMD EPYC, Intel Xeon)."]}